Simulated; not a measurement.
{"formula": "Sc3Hf3NbN8", "space_group": "R-3m", "property": "plasma frequency and Fermi velocity", "method": {"name": "r²SCAN", "program": "The DFT code and BoltzTraP2 26.3.1", "known_error": "In our tests on 28 metals, its plasma frequencies missed the measured ones by 13% in the median and were mostly too high, most of all in the magnets Fe and FeSn, at 1.7 and 2.6 times the measured."}, "notes": ["BoltzTraP2 interpolated the bands from 344 irreducible k-points. The sums over the Fermi surface are at 300 K, without spin–orbit coupling. The plasma frequency is Drude's, unscreened. All electrons are taken to have one mean free path λ, which isn't calculated. Correlations that make electrons heavier are left out."], "structure": {"cell": {"a": 6.331, "c": 15.558}, "sites": [["Sc", "9d", 0.5, 0, 0.5], ["Hf", "9e", 0.5, 0, 0], ["Nb", "3a", 0, 0, 0], ["N", "6c", 0, 0, 0.2514], ["N", "18h", 0.1591, 0.8409, 0.0769]], "relaxed_in": "r²SCAN", "starting_structure": "a calculated one from the Alexandria database"}, "values": {"plasma_frequency_eV": 4.68, "rms_fermi_velocity_1e5_m_per_s": 8.05, "resistivity_times_mean_free_path_1e-16_ohm_m2": 18.2, "lowest_plasma_frequency_eV": 4.66, "highest_plasma_frequency_eV": 4.72, "resistivity_times_mean_free_path_along_best_axis_1e-16_ohm_m2": 17.7, "resistivity_times_mean_free_path_along_worst_axis_1e-16_ohm_m2": 18.4}, "ground_state": {"method": "r²SCAN", "program": "dft", "energy_above_hull_meV_per_atom": 75, "magnetic_order": "none"}, "notes_on_the_results": {"notes": ["The plasma frequency is 4.66 eV in the ab plane and 4.72 along c, with a root mean square of 4.68. On their own k-mesh, these sums have 0.16 states per eV and atom at the Fermi level.", "The resistivity times λ is 18.4 × 10⁻¹⁶ Ω m² in the ab plane and 17.7 along c, with a harmonic mean of 18.2."]}, "run_times": {"this_property": ["r²SCAN single point with band energies, 5 runs (15 atoms, 320 k-points): from 9 s (bands at 49 k-points) to 44 s (bands at 320 k-points) on 16 vCPUs, summing to 98 s.", "BoltzTraP2, band interpolation and Boltzmann transport, 3 runs (15 atoms): from 6 s (3 bands, 49 irreducible k-points) to 8 s (4 bands, 344 irreducible k-points) on 4 vCPUs (AMD EPYC), summing to 21 s.", "Together these used 28 vCPU-minutes."]}}